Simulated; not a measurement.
{"series": "Capture at the levels of Fe_i in monoclinic HfO₂", "what_changes": "the charge", "about": "These values are gathered from the members' own records, and the series may have further members that aren't given here. A pair of members is compared in the methods that have both. The methods disagree on it if two put it in opposite orders, each by more than any stated margin, and it's otherwise too close to tell if one is within that margin. Signs are counted likewise. A percentage is null where the mean size is within the margin. Agreement between methods doesn't show that they're right.", "quantities": [{"quantity": "the level above the valence band, in eV", "methods_and_checks": ["DFT, in supercells of 120 to 224 sites, with the screened hybrid HSE06, r²SCAN with 1/ε∞ of exact exchange (DD-r²SCAN), the middle-range hybrid HISS and plain r²SCAN. Each has its own band edges and its own curves, along the line between the two charges' minima. A small v is a vacancy. HSE06's levels passed their lab check, missing 55 measured ones, mostly in Si, Ge and GaN, by 0.13 eV on average (10% of the gap), while HISS's and r²SCAN's failed it. HSE06's differences within a host missed by 0.14 eV, nearly their own mean size, its only three in oxides were about 0.4 eV too shallow, and no gate oxide or silicon nitride was checked."], "members": [{"member": "(+3/+2)", "note": "Its own record has further notes.", "HSE06": 1.8, "DD-r²SCAN": 2.09, "HISS": 2.12, "r²SCAN": 1.48}, {"member": "(+2/+1)", "note": "Its own record has further notes.", "HSE06": 3.46, "DD-r²SCAN": 4.09, "HISS": 4.09, "r²SCAN": 2.55}, {"member": "(+1/0)", "note": "Its own record has further notes.", "HSE06": 4.73, "DD-r²SCAN": 5.28, "HISS": 5.6, "r²SCAN": 3.62}, {"member": "(0/-1)", "note": "Its own record has further notes.", "HSE06": 5.12, "DD-r²SCAN": 5.78, "HISS": 6.0, "r²SCAN": 3.97}], "agreement": {"margin": 0.03, "all methods": {"on_each_member's_sign": {"agree": 4, "disagree": 0}, "on_each_pair's_order": {"agree": 6, "disagree": 0}}, "DD-r²SCAN against HSE06": {"on_each_member's_sign": {"agree": 4, "disagree": 0}, "on_each_pair's_order": {"agree": 6, "disagree": 0}, "mean_difference": 0.532, "mean_absolute_difference_as_percent_of_the_mean_size": 14.1, "mean_absolute_difference_in_changes_between_members_as_percent_of_their_mean_size": 10.6}, "HISS against HSE06": {"on_each_member's_sign": {"agree": 4, "disagree": 0}, "on_each_pair's_order": {"agree": 6, "disagree": 0}, "mean_difference": 0.675, "mean_absolute_difference_as_percent_of_the_mean_size": 17.9, "mean_absolute_difference_in_changes_between_members_as_percent_of_their_mean_size": 17.1}, "r²SCAN against HSE06": {"on_each_member's_sign": {"agree": 4, "disagree": 0}, "on_each_pair's_order": {"agree": 6, "disagree": 0}, "mean_difference": -0.873, "mean_absolute_difference_as_percent_of_the_mean_size": 23.1, "mean_absolute_difference_in_changes_between_members_as_percent_of_their_mean_size": 24.0}}}, {"quantity": "the mean of the two charges' relaxation energies, in eV", "methods_and_checks": ["DFT, in supercells of 120 to 224 sites, with the screened hybrid HSE06, r²SCAN with 1/ε∞ of exact exchange (DD-r²SCAN), the middle-range hybrid HISS and plain r²SCAN. Each has its own band edges and its own curves, along the line between the two charges' minima. A small v is a vacancy. These missed their lab check: 20 in HSE06, mostly in GaN, were too large by 0.17 eV on average (53% of their mean), as an offset and not a factor, though changes within a host were good to 28%."], "members": [{"member": "(+3/+2)", "note": "Its own record has further notes.", "HSE06": 1.36, "HISS": 1.49, "r²SCAN": 1.21}, {"member": "(+2/+1)", "note": "Its own record has further notes.", "HSE06": 0.94, "DD-r²SCAN": 0.97, "HISS": 1.01, "r²SCAN": 0.87}, {"member": "(+1/0)", "note": "Its own record has further notes. HISS's rests on an extended curve.", "DD-r²SCAN": 1.13, "HISS": 1.24, "r²SCAN": 0.96}, {"member": "(0/-1)", "note": "Its own record has further notes. r²SCAN's rests on an extended curve.", "HSE06": 0.92, "DD-r²SCAN": 0.97, "HISS": 0.87, "r²SCAN": 0.96}]}, {"quantity": "the classical barrier to capturing an electron, in eV, where the level is in the gap and the curves give one under 2.5", "methods_and_checks": ["DFT, in supercells of 120 to 224 sites, with the screened hybrid HSE06, r²SCAN with 1/ε∞ of exact exchange (DD-r²SCAN), the middle-range hybrid HISS and plain r²SCAN. Each has its own band edges and its own curves, along the line between the two charges' minima. A small v is a vacancy. These missed their lab check: half of 16 in HSE06 were 0.12 to 2.3 eV where the measured activation energy is under 0.09, so a high one doesn't show that the real capture is slow."], "members": [{"member": "(+3/+2)", "note": "Its own record has further notes. HSE06's and r²SCAN's rest on an extended curve."}, {"member": "(+2/+1)", "note": "Its own record has further notes. r²SCAN's rests on an extended curve."}, {"member": "(+1/0)", "note": "Its own record has further notes. HSE06's, HISS's and r²SCAN's rest on an extended curve. In DD-r²SCAN the carrier moves to other atoms on the way to the conduction band, and the curves follow it.", "HSE06": 0.04, "DD-r²SCAN": 0.03, "HISS": 0.01, "r²SCAN": 0.02}, {"member": "(0/-1)", "note": "Its own record has further notes.", "HSE06": 0.04, "DD-r²SCAN": 0.02, "HISS": 0.03, "r²SCAN": 0.06}]}, {"quantity": "the classical barrier to capturing a hole, in eV, where the level is in the gap and the curves give one under 2.5", "methods_and_checks": ["DFT, in supercells of 120 to 224 sites, with the screened hybrid HSE06, r²SCAN with 1/ε∞ of exact exchange (DD-r²SCAN), the middle-range hybrid HISS and plain r²SCAN. Each has its own band edges and its own curves, along the line between the two charges' minima. A small v is a vacancy. These missed their lab check: half of 16 in HSE06 were 0.12 to 2.3 eV where the measured activation energy is under 0.09, so a high one doesn't show that the real capture is slow."], "members": [{"member": "(+3/+2)", "note": "Its own record has further notes.", "HSE06": 0.05, "HISS": 0.09, "r²SCAN": 0.02}, {"member": "(+2/+1)", "note": "Its own record has further notes."}, {"member": "(+1/0)", "note": "Its own record has further notes. HSE06's is over 2.5."}, {"member": "(0/-1)", "note": "Its own record has further notes. HSE06's is over 2.5."}]}]}